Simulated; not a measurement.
{"formula": "Sr2YFe2AlO7", "space_group": "Ima2", "property": "dielectric response", "method": {"name": "r²SCAN+U (U = 2.5 eV on Fe) finite displacements for the vibrations and the Born charges, by forces and Berry phases, and HSE06 perturbation theory for the electronic permittivity, at 0 K, in its magnetic order", "program": "dft", "known_error": "In our tests of this method on magnetic insulators in which HSE06 gave a value, most of them with a U, the electronic permittivity was typically 5% from the measured one (12 crystals, whose mean errors reached 10%), and the static one typically 7% (15, many measured at room temperature, whose mean errors reached 21%)."}, "notes": ["Perturbation theory here doesn't take r²SCAN with spin, so the electronic permittivity is HSE06's, on the same structure.", "The indices and the reflectance, at normal incidence, hold well below the gap and above the vibrations, and the polarisability is by Clausius and Mossotti's relation. A single permittivity is a mean over directions, and the single index and the reflectance follow from the mean electronic permittivity. The principal indices are listed lowest first, and the birefringence is their spread.", "Tensors have x along a and y in the plane of a and b, and a Born tensor is that of the atom at its site's listed position, with a row for each direction of the field. An element's sites are numbered in the structure's order.", "The listed frequencies are harmonic, at Γ and transverse, with each degenerate set given once. Stability away from Γ wasn't calculated.", "The remaining notes are on the crystal's structure and ground state.", "In our tests on oxides, the gap in r²SCAN with a U missed measured ones by 0.5 eV on average, and was about as often too wide as too narrow.", "r²SCAN+U can choose the wrong magnetic order, or give one to a crystal that really has none."], "caution": "Some of these results are doubtful; see the notes after them.", "values": {"static_permittivity": null, "electronic_permittivity": 3.82, "ionic_permittivity": null, "refractive_index": 1.95, "principal_refractive_indices": [1.951, 1.952, 1.96], "birefringence": 0.01, "reflectance_below_the_gap": 0.104, "electronic_polarisability_Å3_per_formula_unit": 20.1, "static_permittivity_tensor": null, "electronic_permittivity_tensor": [[3.81, 0, 0], [0, 3.81, 0], [0, 0, 3.84]], "born_charges_e": [{"site": "Sr", "mean": 2.56, "tensor": [[2.69, 0.01, -0.03], [-0.04, 2.51, -0.07], [0, -0.04, 2.48]]}, {"site": "Y", "mean": 3.52, "tensor": [[3.06, 0.26, 0], [0, 3.68, 0], [0, 0, 3.82]]}, {"site": "Fe", "mean": 2.15, "tensor": [[1.12, 0.09, 0.12], [-0.17, 2.68, -0.09], [-0.35, -0.16, 2.66]]}, {"site": "Al", "mean": 2.67, "tensor": [[3.32, 0, 0], [0, 2.29, -0.02], [0, -0.08, 2.41]]}, {"site": "O1", "mean": -2.14, "tensor": [[-2.24, 0, 0], [0, -1.93, -0.4], [0, -0.42, -2.25]]}, {"site": "O2", "mean": -2.19, "tensor": [[-1.55, -0.14, 0.11], [-0.06, -2.42, -0.13], [0.32, -0.02, -2.6]]}, {"site": "O3", "mean": -2.35, "tensor": [[-1.55, 0.33, -0.33], [-0.08, -2.78, 0.28], [0, 0.47, -2.7]]}, {"site": "O4", "mean": -2.21, "tensor": [[-2.78, 0.38, -0.12], [0.26, -2.0, 0.02], [-0.08, -0.06, -1.83]]}], "infrared_active_frequencies_cm-1": [18, 24, 61, 85, 105, 107, 118, 133, 135, 142, 149, 152, 153, 154, 165, 169, 173, 189, 194, 211, 211, 218, 232, 233, 240, 241, 249, 264, 266, 274, 285, 295, 318, 324, 329, 331, 335, 359, 362, 374, 411, 421, 422, 443, 462, 476, 481, 524, 531, 554, 559, 612, 709, 753, 766, 807, 819], "permittivity_that_each_adds": null, "other_optical_frequencies_cm-1": [59, 97, 116, 136, 145, 169, 180, 222, 249, 266, 316, 355, 371, 379, 508, 557, 640, 789], "highest_polar_longitudinal_frequency_cm-1": 875}, "structure": {"cell": {"a": 21.856, "b": 5.763, "c": 5.529}, "sites": [["Sr", "8c", 0.1558, 0.0207, 0], ["Y", "4a", 0, 0, 0.0243], ["Fe", "8c", 0.0812, 0.5049, 1.0072], ["Al", "4b", 0.25, 0.5719, 0.0086], ["O", "4b", 0.25, 0.6803, 0.3119], ["O", "8c", 0.063, 0.2017, 0.7775], ["O", "8c", 0.0724, 0.7037, 0.7208], ["O", "8c", 0.1806, 0.0693, 0.4604]], "relaxed_in": "r²SCAN+U (U = 2.5 eV on Fe)", "starting_structure": "a calculated one from the Materials Project"}, "ground_state": {"method": "r²SCAN+U", "program": "dft", "energy_above_hull_meV_per_atom": 62, "magnetic_order": "antiferromagnetic"}, "notes_on_the_results": {"notes": ["The static permittivity is too unsure to count as a result. A polar vibration, at 18 cm⁻¹, is too near zero to tell whether the crystal would distort, since for such a vibration a real frequency under 20 cm⁻¹ can't be told from an imaginary one. As calculated, the static permittivity would be 13.6 along a, 54.7 along b and 18.4 along c, with a mean of 28.9. The polar vibrations' mean frequency, weighted by what each adds and taken over inverse squares, is only roughly 24 cm⁻¹.", "The lowest optical vibration's kinetic energy is 45% Y, 26% Sr and 22% O, and the highest one's 54% O and 45% Al.", "In this method a strain lowers the structure's energy, so it is mechanically unstable, and these values are for it undistorted.", "For comparison, the crystal was relaxed again and calculated wholly in PBEsol, with a U of 3.5 eV on Fe. Its volume there is 1.3% smaller. Its gap on the k-mesh is then 1.46 eV. That gives a mean electronic permittivity of 4.43 and no firm static one, with the lowest vibration at 10 cm⁻¹. That relaxation, and any run in PBEsol with phonons or Berry phases, count in this record's times, but not in its values.", "The remaining notes are on the crystal's structure and ground state.", "The lowest calculated mixture of competing phases rests on the fitted energy of Fe, with which that metal's compounds are usually off by 0.1 eV for each of its atoms, and seldom by over 0.3. Alloys and other metal-rich compounds of Fe are left out in r²SCAN+U, and one of them might lower the mixture."]}, "run_times": {"this_property": ["r²SCAN+U finite-difference Γ-point phonons with their ground state (26 atoms, 48 k-points, spin-polarised): 3.2 h on 16 vCPUs (Intel Xeon).", "r²SCAN+U single point with Berry-phase polarisation, 42 runs (26 atoms, 6×6×6 k-mesh, spin-polarised): 85 s to 6.4 min each on 16 vCPUs, summing to 2.0 h.", "HSE06 single point (26 atoms, 15 k-points, spin-polarised): 6.9 min on 16 vCPUs (Intel Xeon).", "HSE06 DFPT permittivity and Born charges with their ground state (26 atoms, 15 k-points, spin-polarised): 45 min on 32 vCPUs (Intel Xeon).", "PBEsol+U single point, 2 runs (26 atoms, 32 k-points, spin-polarised): 45 to 56 s each on 4 vCPUs (Intel Xeon).", "PBEsol+U single point (26 atoms, 147 k-points, spin-polarised): 28 s on 16 vCPUs (AMD EPYC).", "PBEsol+U search for the lowest filling of the orbitals (26 atoms, 9 k-points, spin-polarised, light settings): 2.0 min on 4 vCPUs (Intel Xeon).", "PBEsol+U relaxation (26 atoms, 32 k-points, spin-polarised, 7 steps): 47 s on 16 vCPUs (Intel Xeon).", "PBEsol+U single point with band energies, 2 runs (26 atoms, 147 k-points, spin-polarised): 31 s (bands at 25 k-points) and 44 s (bands at 68 k-points) on 16 vCPUs (AMD EPYC).", "PBEsol+U DFPT Γ-point phonons, permittivity and Born charges with their ground state (26 atoms, 48 k-points, further k-points of its own for the field's response, spin-polarised): 6.1 min on 16 vCPUs (Intel Xeon).", "PBEsol+U DFPT Γ-point phonons with their ground state (26 atoms, 160 k-points, spin-polarised): 14 min on 16 vCPUs (AMD EPYC).", "Together these used 115 vCPU-hours."]}}